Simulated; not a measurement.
{"formula": "Mn2FeMoO6", "space_group": "P1", "property": "a calculation that gave no result", "of": {"calculation": "a slab", "settings": {"faces": 3, "most_electrons": 3000, "hybrid_electrons": 1200, "states": true, "thickness": 12, "hybrid": true}, "face": "(0 1 0)", "cut": "2 of 2"}, "method": {"name": "a slab, for the crystal as relaxed in r²SCAN+U (U = 1.7 eV on Mn, 2.5 eV on Fe and 2.7 eV on Mo)", "program": "dft"}, "notes": ["The remaining notes are on the crystal's structure and ground state.", "The gap in r²SCAN+U may be too narrow, but a U on Mo or W can also open a gap in a crystal that is really a metal.", "r²SCAN+U can choose the wrong magnetic order, or give one to a crystal that really has none.", "With a U, an order of the d orbitals can distort a crystal far more than it really does."], "caution": "Some of these results are doubtful; see the notes after them.", "structure": {"cell": {"a": 5.227, "b": 5.237, "c": 5.523, "alpha": 90.73, "beta": 118.04, "gamma": 119.35}, "sites": [["Mn", "1a", 0, 0, 0], ["Mn", "1a", 0.001, 0.4873, 0.5046], ["Fe", "1a", 0.4539, 0.2217, 0.6693], ["Mo", "1a", 0.4357, 0.7104, 0.1523], ["O", "1a", 0.2652, 0.3296, 0.8562], ["O", "1a", 0.2646, 0.428, 0.35], ["O", "1a", 0.5112, 0.071, 0.3602], ["O", "1a", 0.5166, 0.9303, 0.8625], ["O", "1a", 0.8862, 0.8158, 0.3556], ["O", "1a", 0.9313, 0.5858, 0.8676]], "relaxed_in": "r²SCAN+U (U = 1.7 eV on Mn, 2.5 eV on Fe and 2.7 eV on Mo)", "starting_structure": "a calculated one from the Open Quantum Materials Database"}, "ground_state": {"method": "r²SCAN+U", "program": "dft", "energy_above_hull_meV_per_atom": 68, "magnetic_order": "ferrimagnetic"}, "notes_on_the_results": {"notes": ["Those differ slightly, which adds to the error of any difference between the runs, and can by itself fail a check.", "The slab of (0 1 0) gave no values. A run needed more time or memory than it was given.", "The remaining notes are on the crystal's structure and ground state.", "The crystal's relaxation began in space group R3 with 10 atoms in the primitive cell, and didn't keep that symmetry.", "In rougher runs, whose k-points may differ, another magnetic order lies only 3.7 meV per Mn or Fe or Mo atom above the one that is given, and has a gap in r²SCAN+U that is about 0.4 eV wider."]}, "run_times": {"this_calculation": ["The learned potential PET-OMat, first guess at the structure, which DFT may not use (10 atoms): 9 s on 4 vCPUs (AMD EPYC).", "The learned potential PET-OMat, screening and relaxations of candidate slabs, 3 runs (at most 96 atoms): from 2.0 min (1 face) to 4.8 min (15 faces) on 16 vCPUs, summing to 9.8 min.", "r²SCAN+U single point, 2 runs (50 atoms, 36 k-points, spin-polarised, cell with vacuum): 19 to 40 min each on 16 vCPUs.", "r²SCAN+U single point, 5 runs (spin-polarised, cell with vacuum): from 66 min (50 atoms, 110 k-points) to 2.1 h (100 atoms, 24 k-points) on 32 vCPUs (Intel Xeon), summing to 7.8 h.", "r²SCAN+U single point, 12 runs (spin-polarised): from 17 s (10 atoms, 288 k-points) to 12 min (50 atoms, 36 k-points, cell with vacuum) on 16 vCPUs, summing to 38 min.", "r²SCAN+U relaxation in a fixed cell (30 atoms, 25 k-points, spin-polarised, cell with vacuum, 14 steps): 24 min on 16 vCPUs (Intel Xeon).", "r²SCAN+U relaxation in a fixed cell, 4 runs (spin-polarised): from 2.2 min (10 atoms, 288 k-points, 7 steps) to 23 min (50 atoms, 49 k-points, cell with vacuum, 10 steps) on 16 vCPUs (Intel Xeon), summing to 38 min.", "r²SCAN+U single point with band energies, 2 runs (spin-polarised): 13 s (10 atoms, 210 k-points, bands at 1 k-point) and 10 min (50 atoms, 121 k-points, bands at 38 k-points, cell with vacuum) on 16 vCPUs.", "r²SCAN+U single point with band energies (10 atoms, 4×4×4 k-mesh, bands at 1 k-point, spin-polarised): 25 s on 4 vCPUs (Intel Xeon).", "HSE06 single point with band energies, 2 runs (10 atoms, 4×4×4 k-mesh, bands at 5 k-points, spin-polarised): 25 to 31 s each on 16 vCPUs (AMD EPYC).", "PBEsol+U single point, 2 runs (10 atoms, 3×3×3 k-mesh, spin-polarised): 7 to 11 s each on 4 vCPUs (Intel Xeon).", "PBEsol+U search for the lowest filling of the orbitals (10 atoms, 3×3×3 k-mesh, spin-polarised, light settings): 60 s on 4 vCPUs (Intel Xeon).", "HSE06 single point (30 atoms, 16 k-points, spin-polarised, cell with vacuum): 73 min on 16 vCPUs (AMD EPYC).", "r²SCAN+U single point, out of memory, 3 runs (spin-polarised, cell with vacuum): from 8 s (50 atoms, 110 k-points) to 44 s (100 atoms, 60 k-points) on 32 vCPUs (Intel Xeon), summing to 77 s.", "r²SCAN+U single point, with its SCF unconverged, 3 runs (spin-polarised, cell with vacuum): from 1.8 h (50 atoms, 110 k-points) to 4.5 h (100 atoms, 60 k-points) on 32 vCPUs (Intel Xeon), summing to 9.3 h.", "Together these used 615 vCPU-hours."]}}